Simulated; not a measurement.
{"formula": "Sc8GaAl2", "space_group": "Immm", "property": "orbital make-up of the electronic states", "method": {"name": "r²SCAN, with Löwdin's projections of the states", "program": "our DFT code", "known_error": "In our tests on 61 crystals, our DFT code and VASP agreed within 0.05 eV on a centre and 1 point on a share nine times in ten, but another choice of orbitals often changes a share by 10 to 60% of itself, and typically moves a centre by 0.1 eV, or by 0.3 for an early metal's d and 0.7 for a metal's p."}, "notes": ["Our DFT code projects the states on free atoms' orbitals, made orthogonal by Löwdin's method, and our own script averages over energy, so counts and shares are approximate.", "A shell's centre is the mean energy of the middle 80% of its filled states, over all its element's atoms, and its marks are the means around their 10% and 90% points. Its count includes its share of the bonds, so a formally empty shell has one too.", "Energies are from the Fermi level, and states are counted down to −17 eV. A shell may have gaps between its marks, so its centre is a mean and needn't be a level. Weight in a distant band can pull a mark far out, and the centre too.", "Densities of states are of both spins, and are converged to about 5%, except beside narrow peaks and in dips. Those at the Fermi level are averaged over about 0.1 eV, so beside a steep edge they take in its tail.", "The rest of the states lies in shells that aren't named, such as most elements' outer s, or in no orbital, as between the atoms. Most metals' empty p shells aren't projected on, so their neighbours' counts and shares take in part of that weight.", "The d shell of Sc is wide enough to take in part of the neighbours' states, so its weight in the filled states and at the Fermi level can be too high.", "The remaining notes are on the crystal's structure and ground state.", "r²SCAN can give a metal moments that are too large, or that the real one lacks, and can choose the wrong order."], "structure": {"cell": {"a": 4.685, "b": 7.43, "c": 13.853}, "sites": [["Sc", "4g", 0, 0.2987, 0], ["Sc", "4i", 0, 0, 0.1498], ["Sc", "8l", 0, 0.2187, 0.347], ["Ga", "2b", 0, 0.5, 0.5], ["Al", "4j", 0.5, 0, 0.3075]], "relaxed_in": "r²SCAN", "starting_structure": "a calculated one from the Alexandria database"}, "values": {"filled_shells": {"Sc 3d": {"electrons_per_atom": 1.9, "centre_eV": -1.12, "lower_mark_eV": -3.4, "upper_mark_eV": -0.2}, "Ga 4s": {"electrons_per_atom": 1.3, "centre_eV": -6.42, "lower_mark_eV": -7.1, "upper_mark_eV": -4.5}, "Ga 4p": {"electrons_per_atom": 2.9, "centre_eV": -1.91, "lower_mark_eV": -3.4, "upper_mark_eV": -0.8}, "Al 3p": {"electrons_per_atom": 2.8, "centre_eV": -1.92, "lower_mark_eV": -3.3, "upper_mark_eV": -0.8}}, "states_at_the_fermi_level_per_eV_per_atom": 0.67, "mean_states_per_eV_per_atom_in_ranges_from_the_fermi_level": {"−1.5 to 0 eV": 0.93, "−0.3 to 0 eV": 0.8, "0 to 0.3 eV": 0.71, "0 to 1.5 eV": 1.07}, "shares_at_the_fermi_level_percent": {"Sc 3d": 83, "Al 3p": 5, "Ga 4p": 3, "the rest": 9}, "states_at_the_fermi_level_per_eV_per_atom_of_its_element": {"Sc 3d": 0.76, "Ga 4s": 0.011, "Ga 4p": 0.21, "Al 3p": 0.18}}, "ground_state": {"method": "r²SCAN", "program": "our DFT code", "energy_above_hull_meV_per_atom": 95, "magnetic_order": "antiferromagnetic"}, "notes_on_the_results": {"notes": ["Within 1.5 eV of the Fermi level the density of states, per eV and atom and averaged over about 0.1 eV, is highest (1.32) at +1.00 eV. Within 1.5 eV of the Fermi level it is lowest (0.65) at −0.85 eV."]}, "run_times": {"this_property": ["Our DFT code, r²SCAN single point with density of states (22 atoms, 120 k-points, 630-point k-mesh for the density of states, spin-polarised): 68 s on 16 vCPUs (AMD EPYC)."]}}